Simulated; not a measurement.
{"formula": "CaLaPdAu", "space_group": "Amm2", "property": "electric field gradients and quadrupole couplings", "method": {"name": "r²SCAN", "program": "our DFT code", "known_error": "These runs use's own PAW data, which differ from the ground state's."}, "notes": ["The gradients are for atoms at rest. Vzz is the tensor's principal value of largest size. A coupling is the size of eQVzz/h, for the isotope's tabulated quadrupole moment Q (Stone, IAEA, INDC(NDS)-0833, 2021).", "Spin–orbit coupling is left out, which can move the gradients at and beside Au. In our tests it moved some heavy elements' by next to nothing, and Bi's in Bi₂Se₃ by over half."], "caution": "Some of these results are doubtful; see the notes after them.", "structure": {"cell": {"a": 4.5, "b": 4.017, "c": 11.274}, "sites": [["Ca", "2a", 0, 0, 0], ["La", "2b", 0.5, 0, 0.2746], ["Pd", "2a", 0, 0, 0.7241], ["Au", "2b", 0.5, 0, 0.5561]], "relaxed_in": "r²SCAN", "starting_structure": "a calculated one from the Alexandria database"}, "values": {"sites": {"Ca": {"Vzz_1e21_V_per_m2": -0.94, "asymmetry": 0.06, "isotope": "43Ca", "quadrupole_coupling_size_MHz": 0.928, "highest_NQR_line_MHz": 0.199}, "La": {"Vzz_1e21_V_per_m2": -1.12, "asymmetry": 0.05, "isotope": "139La", "quadrupole_coupling_size_MHz": 5.6, "highest_NQR_line_MHz": 1.2}, "Pd": {"Vzz_1e21_V_per_m2": 7.6, "asymmetry": 1.0, "isotope": "105Pd", "quadrupole_coupling_size_MHz": 121, "highest_NQR_line_MHz": 32.1}, "Au": {"Vzz_1e21_V_per_m2": -9.72, "asymmetry": 0.03, "Vzz_axis": "along a", "isotope": "197Au", "quadrupole_coupling_size_MHz": 129, "highest_NQR_line_MHz": 64.3}}}, "ground_state": {"method": "r²SCAN", "program": "our DFT code", "energy_above_hull_meV_per_atom": 3, "magnetic_order": "none"}, "notes_on_the_results": {"notes": ["By Löwdin's projections in our DFT code, Au's d orbitals hold 9.65 electrons, and dxy + dx²−y² − (dxz + dyz)/2 − dz² is −0.02, with z along the axis of Vzz. These counts move charge from anions to cations, so they compare only between sites with like neighbours, and to about 0.03 electron. A positive imbalance makes Vzz more positive, but uneven p orbitals, which aren't counted, often outweigh it.", "The gradient at Pd is what is left of large parts that cancel. In our repeats of gradients over 0.3 × 10²¹ V/m² that passed our other checks, our DFT code's and VASP's sizes differed by over a quarter at 3 of 36 sites of Pd.", "The gradient at Au is less sure than the known error says. Those of linear gold(I) were 11 to 38% too small, and those of square-planar gold(III) up to 1.9 mm/s off, most of all where the measured one is near zero.", "At Ca, La and Pd, a coarser mesh of k-points may change the gradient by up to a quarter, or by 0.04 × 10²¹ V/m² where it is small.", "Where the asymmetry is near 1, Vzz's sign and axis say little."]}, "run_times": {"this_property": ["Our DFT code, r²SCAN single point with electric field gradients (4 atoms, 10,164 k-points): 69 s on 16 vCPUs (Intel Xeon).", "Our DFT code, r²SCAN single point with electric field gradients on a coarser k-mesh as a check (4 atoms, 3,900 k-points): 65 s on 4 vCPUs (Intel Xeon).", "Our DFT code, r²SCAN single point (4 atoms, 2,112 k-points): 52 s on 4 vCPUs (AMD EPYC).", "Together these used 26 vCPU-minutes."]}}